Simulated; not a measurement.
{"formula": "Sr2CaAsN", "space_group": "Imma", "property": "relaxed structure and formation energy", "method": {"name": "r²SCAN+rVV10", "program": "dft", "known_error": "On compounds with a large volume per atom in our tests, it missed measured formation enthalpies by 0.06 eV per atom and volumes by 1.7% on average. Its competing phases and elements may have used any of our builds. Put on one zero, their energies agreed within 0.13 meV per atom in nine of ten, but about one magnetic run in fifty ended in another state."}, "notes": ["The hull is built from a list of measured and predicted phases of these elements, in the same method. Most of those were relaxed by a learned potential and then loosely by DFT, which in a few left the potential's cell as it was.", "The formation energy is relative to fcc Sr (ferromagnetic in r²SCAN+rVV10, unlike the real metal; the moments lower that metal by about 8 meV per Sr atom), fcc Ca, grey As and N₂ molecules.", "Our list of phases has no other structure of this formula, so none was compared."], "caution": "Some of these results are doubtful; see the notes after them.", "values": {"formation_energy_eV_per_atom": -1.185, "energy_above_hull_meV_per_atom": 16, "cohesive_energy_eV_per_atom": 3.98, "band_gap_eV": 0.69, "gap_is_direct": true, "least_direct_gap_eV": 0.69, "density_g_per_cm3": 4.16, "volume_Å3_per_atom": 24.3, "magnetic_order": "none", "dimensions_of_bonding": 3, "is_polar": false, "nearest_neighbours_Å": {"Ca–N": 2.4, "Sr–N": 2.56, "Ca–As": 3.01}, "neighbours": {"Sr": "2 N at 2.56 Å (167° apart), 4 As (2 at 3.34 and 2 at 3.61 Å), 4 Ca (2 at 3.45 and 2 at 3.57 Å) and 4 Sr (2 at 3.57 and 2 at 3.66 Å) [SrN₂As₄ octahedron, uneven bonds, angles 85 to 104°]", "Ca": "2 N at 2.40 Å (156° apart), 3 As (1 at 3.01 and 2 at 3.59 Å) and 8 Sr (4 at 3.45 and 4 at 3.57 Å) [1 more As at 4.23 Å]", "As": "3 Ca (1 at 3.01 and 2 at 3.59 Å) and 8 Sr (4 at 3.34 and 4 at 3.61 Å)", "N": "2 Ca at 2.40 Å and 4 Sr at 2.56 Å"}, "lowest_mixture_of_other_formulas": [{"formula": "Sr3AsN", "space_group": "Pnma", "share_of_atoms": 0.667, "formation_energy_eV_per_atom": -1.138, "structure_is_by_analogy": true}, {"formula": "Ca3AsN", "space_group": "Pnma", "share_of_atoms": 0.333, "formation_energy_eV_per_atom": -1.329, "structure_is_from": "the Materials Project"}], "energy_above_that_mixture_meV_per_atom": 16}, "structure": {"cell": {"a": 7.134, "b": 9.409, "c": 7.241}, "sites": [["Sr", "8g", 0.25, 0.0302, 0.25], ["Ca", "4e", 0, 0.25, 0.9323], ["As", "4e", 0, 0.25, 0.516], ["N", "4a", 0, 0, 0]], "relaxed_in": "r²SCAN+rVV10", "before_relaxation": {"source": "a calculated one, made by putting other elements into a structure from the Materials Project or the Crystallography Open Database and relaxing it with the learned potential PET-OMat", "space_group": "Imma", "cell": {"a": 7.232, "b": 9.481, "c": 7.307}, "sites": [["Sr", "8g", 0.25, 0.0314, 0.25], ["Ca", "4e", 0, 0.25, 0.9314], ["As", "4e", 0, 0.25, 0.5156], ["N", "4a", 0, 0, 0]]}}, "notes_on_the_results": {"notes": ["A learned potential took the relaxation's first steps, and DFT finished it. Its relaxation looked for no distortion of lower symmetry, except any that an order of spins or orbitals brings. A separate calculation of its harmonic phonons, in the same method, gave an imaginary mode. That may mean that the crystal would distort at 0 K. These values are for the structure as given.", "With a gap as narrow as this crystal's, r²SCAN+rVV10 can put the wrong valley lowest, as it does in Ge.", "Through its 4 As and 2 N, Sr shares faces with 4 Sr and 2 Ca, edges with 4 Sr and 2 Ca, and corners with 14 Sr (Sr–N/As–Sr 110 to 180°) and 6 Ca. Through its 3 As and 2 N, Ca shares faces with 4 Sr, edges with 4 Sr and 2 Ca, and corners with 12 Sr and 4 Ca (Ca–N/As–Ca 168 to 180°).", "No moments survive from a start with parallel spins.", "The band gap is direct, at Γ.", "At its size, the gap in r²SCAN+rVV10 is typically 20 to 40% too narrow, by our tests, and can be under half the real one."]}, "run_times": {"relaxation_and_ground_state": ["r²SCAN+rVV10 single point, 2 runs (10 atoms): 8 s (48 k-points, spin-polarised) and 20 s (192 k-points) on 4 vCPUs.", "r²SCAN+rVV10 relaxation (10 atoms, 72 k-points, 5 steps): 12 s on 4 vCPUs (Intel Xeon 6975P-C).", "r²SCAN+rVV10 single point with band energies, 2 runs (10 atoms, 108 k-points): 8 s (bands at 4 k-points) and 16 s (bands at 95 k-points) on 4 vCPUs.", "Together these used 4.3 vCPU-minutes."]}}